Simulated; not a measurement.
{"conductor": "Ir (fcc)", "grain_boundary": "asymmetric 52.2° boundary (3 -4 0)/(2 -11 10) (Σ75)", "guest": "C", "series": ["One C atom in each repeat of the asymmetric 52.2° boundary (3 -4 0)/(2 -11 10) (Σ75) of Ir (fcc)"], "method_of_the_energies": "Plane-wave PAW DFT in our DFT code, at 0 K, without vibrations or spin–orbit coupling. The periodic cell has 241 atoms, and two boundaries about 16 Å apart, which an inversion makes alike. r²SCAN relaxed its atoms (to 0.015 eV/Å, on a coarser mesh, and without the program's test for saddles) and its third vector. The energies are single points on a mesh of 18 k-points in the whole zone, in a single layer along the normal, with a Gaussian smearing of 0.15 eV extrapolated to none, and with the search for lower electronic states on. Those in PBEsol and RPBE are on r²SCAN's structures, scaled evenly to each method's own bulk volume. The plane waves fade out smoothly around 570 eV in r²SCAN, 510 eV in PBEsol and 510 eV in RPBE. The segregation energy is the cost of moving the guest to the boundary from the perfect crystal, so a negative one favours the boundary. In the perfect crystal the guest has the lowest of 3 forms that r²SCAN relaxed, in holes that a learned potential proposed or in an atom's place. That cell is fixed, and has 144 sites and 70 k-points. Any of the host's atoms that are gained or lost count at the bulk's energy. The clean boundary has the same cutoffs and k-points.", "method_of_the_resistance": "Landauer transmission at zero bias between two semi-infinite perfect crystals, from plane-wave PAW DFT in our DFT code, in r²SCAN, PBEsol, LAK (the meta-GGA of Lebeda, Aschebrock and Kümmel) and PBEsol+SOC (with spin–orbit coupling), all on one structure. The junction's potential comes from a slab of 355 atoms, with about 15 Å or more of each crystal, k-points that span 38 Å or more, a Gaussian smearing of 0.1 eV and no search for lower electronic states. Each crystal's potential comes from a bulk run of its own. The plane waves fade out smoothly around 570 eV in r²SCAN, 510 eV in PBEsol, 570 eV in LAK and 510 eV in PBEsol+SOC. The conductance per area, G, is averaged over the electrons' energies at 300 K, with the atoms at rest, and is summed over 42 inequivalent k-points in r²SCAN, on a fixed mesh of 10×8. With G₁ and G₂ the perfect crystals' ballistic conductances, the specific resistance is 1/G − (1/G₁ + 1/G₂)/2, a formula that takes the arriving electrons' directions to be randomised. 1 fΩ m² is 10⁻¹⁵ Ω m². The junction is one boundary of the periodic cell, cut midway to the next on each side, and not relaxed again. The program's second, refined self-consistent run was left out.", "structure_found_by": "The clean boundary is the lowest that r²SCAN relaxed after a search on learned potentials. The learned potential PET-MAD relaxed one C atom in each of 183 of the boundary's holes, which gave 160 unlike sites that lie within 4 Å of its plane and beside a disturbed atom. This series takes that potential's three lowest, and others spread evenly over its ranks. This one was number 145 from the lowest, and r²SCAN relaxed it, with no annealing. The guests repeat with the cell.", "tests": "For three lone O and C atoms at such boundaries in Ru and Cu, finer meshes at the boundary changed the segregation energy by at most 0.025 eV (2.5%). A finer sum over k-points, with 15 Å of each crystal in place of 11, changed the added resistance by at most 3% of itself. Thicker grains weren't tested with a guest. Without one, grains about 1.7 times as thick changed the resistance by 7% in MoSi2, by 4% in Cu and by under 2% in seven other conductors. On 15 ordered grain boundaries in 11 conductors, 25 Å of each crystal in the slab changed the resistance by at most 0.5%. As a second code, SIESTA with TBtrans repeated 21 of our smaller general boundaries and faults in PBEsol, on the same structures and by the same formula. Of those, 9 had guests, and all were drawn at random. Our DFT code's whole resistance differed from SIESTA's by a median 0.9%, and by at most 19%.", "lab_check": "We found no usable measurement of what a known amount of an impurity adds to a boundary's resistance. On elemental metals' clean boundaries this method missed its lab check, as in earlier studies, since real polycrystals resisted up to several times as much. These energies haven't been compared with measurements.", "geometry": {"chosen": "At random, from the boundaries with unlike planes on the two sides that fit a small periodic cell, are turned by over 15° and lie over 10° from a symmetric one, leaving out those near Σ3 to Σ11. It stands for a general boundary, but isn't a draw from a real film's.", "lower grain": {"plane": "(3 -4 0)", "along_x": "[4 3 1]"}, "upper grain": {"plane": "(2 -11 10)", "along_x": "[5 0 -1]"}, "disorientation_deg": 52.2, "that_smallest_equivalent_rotation's_axis_from_the_boundary's_normal_deg": 90, "sigma": 75, "largest_strain_of_either_grain_in_the_plane_percent": 0.0, "r²SCAN_lattice_constants_A": [3.845, 3.845, 3.845]}, "doubts": ["Some of these results are doubtful; see the notes after them."], "guests_per_nm2": 0.9, "segregation_energy_eV": {"r²SCAN": -1.27, "PBEsol": -1.19, "RPBE": -1.09}, "resistance": {"r²SCAN": {"specific_resistance_fOhm_m2": 0.618, "conductance_per_fOhm_m2": 0.8992, "perfect_crystal's_ballistic_conductance_per_fOhm_m2": {"lower grain": 2.04, "upper grain": 2.01}, "percent_of_channels_reflected": {"lower grain": 55.9, "upper grain": 55.2}, "percent_that_must_reflect_for_want_of_a_channel_at_the_same_wavevector_of_this_cell": {"lower grain": 4.0, "upper grain": 3.0}, "change_in_the_resistance_on_every_other_k_point_percent": -0.1}, "PBEsol": {"specific_resistance_fOhm_m2": 0.603, "conductance_per_fOhm_m2": 0.9155, "perfect_crystal's_ballistic_conductance_per_fOhm_m2": {"lower grain": 2.06, "upper grain": 2.03}, "percent_of_channels_reflected": {"lower grain": 55.5, "upper grain": 54.9}, "percent_that_must_reflect_for_want_of_a_channel_at_the_same_wavevector_of_this_cell": {"lower grain": 4.0, "upper grain": 3.0}, "change_in_the_resistance_on_every_other_k_point_percent": 0.1}, "LAK": {"specific_resistance_fOhm_m2": 0.648, "conductance_per_fOhm_m2": 0.8693, "perfect_crystal's_ballistic_conductance_per_fOhm_m2": {"lower grain": 2.01, "upper grain": 1.97}, "percent_of_channels_reflected": {"lower grain": 56.7, "upper grain": 55.9}, "percent_that_must_reflect_for_want_of_a_channel_at_the_same_wavevector_of_this_cell": {"lower grain": 4.0, "upper grain": 3.0}, "change_in_the_resistance_on_every_other_k_point_percent": -0.2}, "PBEsol+SOC": {"specific_resistance_fOhm_m2": 0.642, "conductance_per_fOhm_m2": 0.863, "perfect_crystal's_ballistic_conductance_per_fOhm_m2": {"lower grain": 1.95, "upper grain": 1.92}, "percent_of_channels_reflected": {"lower grain": 55.7, "upper grain": 55.1}, "percent_that_must_reflect_for_want_of_a_channel_at_the_same_wavevector_of_this_cell": {"lower grain": 4.0, "upper grain": 3.0}, "change_in_the_resistance_on_every_other_k_point_percent": -0.1}}, "its_range_across_methods_as_percent_of_their_mean": 7.1, "resistivity_that_one_such_boundary_across_a_line_every_10_nm_would_add_uOhm_cm": {"r²SCAN": 6.18, "PBEsol": 6.03, "LAK": 6.48, "PBEsol+SOC": 6.42}, "the_clean_boundary": {"r²SCAN_energy_J_m2": 1.83, "specific_resistance_fOhm_m2": {"r²SCAN": 0.587, "PBEsol": 0.573, "LAK": 0.616, "PBEsol+SOC": 0.612}}, "added_resistance": {"fOhm_m2": {"r²SCAN": 0.031, "PBEsol": 0.031, "LAK": 0.032, "PBEsol+SOC": 0.03}, "as_percent_of_the_clean": {"r²SCAN": 5.3, "PBEsol": 5.3, "LAK": 5.2, "PBEsol+SOC": 4.9}, "agreement": "Every method has the resistance rise.", "fOhm_m2_on_every_other_k_point": {"r²SCAN": 0.03, "PBEsol": 0.03, "LAK": 0.03, "PBEsol+SOC": 0.031}}, "the_boundary": {"about": "In r²SCAN, against the perfect crystal with as many atoms. An atom is disturbed if its dozen or so nearest neighbours lie, as a root mean square, over 0.27 Å from their places on either side. Those counts, the distances and the holes are of the host's atoms alone. A guest's neighbours reach to 1.25 times its shortest bond to another element, allowing for the atoms' sizes.", "guests": [{"height_over_the_boundary's_plane_A": -1.8, "neighbours_A": [["Ir", 1.96], ["Ir", 1.99], ["Ir", 1.99], ["Ir", 2.07]], "Voronoi_volume_A3": 10.8, "Bader_charge_e": -0.52}], "the_guest_in_the_bulk": {"sort": "an added atom", "neighbours_A": [["Ir", 2.03], ["Ir", 2.03], ["Ir", 2.03], ["Ir", 2.03], ["Ir", 2.03], ["Ir", 2.03]], "Voronoi_volume_A3": 8.4, "Bader_charge_e": -0.67}, "farthest_that_a_host_atom_moved_A": 0.39, "with_the_guests": {"repeat's_area_A2": 110.9, "excess_volume_A3_per_A2": 0.38, "disturbed_atoms_per_nm2": 37.0, "thickness_of_their_layer_A": 7.8, "change_in_pairs_within_3.28_A_per_nm2": {"Ir–Ir": -25.3}, "shortest_distances_A": {"Ir–Ir": {"here": 2.46, "in_the_bulk": 2.72}}, "roomiest_hole's_distance_to_its_atoms_A": {"here": 2.3, "in_the_bulk": 1.92}}, "clean": {"repeat's_area_A2": 110.9, "excess_volume_A3_per_A2": 0.33, "disturbed_atoms_per_nm2": 36.1, "thickness_of_their_layer_A": 7.7, "change_in_pairs_within_3.28_A_per_nm2": {"Ir–Ir": -25.3}, "shortest_distances_A": {"Ir–Ir": {"here": 2.49, "in_the_bulk": 2.72}}, "roomiest_hole's_distance_to_its_atoms_A": {"here": 2.28, "in_the_bulk": 1.92}}}, "structure": {"repeat_in_the_plane_A": [[9.8028, 0.0, 0.0], [2.2622, 11.3109, 0.0]], "lower_crystal": {"fills_the_heights_below_A": 0.0, "vectors_A": [[0.7541, 3.7703, 0.0], [-9.0487, 3.7703, 0.0], [-2.6392, 0.5278, 0.3845]], "atoms_A": [["Ir", 2.828, 7.277, -0.192]]}, "atoms_between_A": [["Ir", 8.48, 0.265, 0.177], ["Ir", 9.237, 4.034, 0.177], ["Ir", 9.999, 7.804, 0.201], ["Ir", 5.844, 0.795, 0.566], ["Ir", 7.353, 8.318, 0.568], ["Ir", 6.6, 4.569, 0.583], ["Ir", 4.71, 8.862, 0.96], ["Ir", 3.953, 5.096, 0.961], ["Ir", 3.205, 1.322, 0.965], ["Ir", 1.315, 5.616, 1.336], ["Ir", 2.066, 9.394, 1.339], ["Ir", 0.562, 1.85, 1.357], ["Ir", 9.232, 9.908, 1.703], ["Ir", 7.737, 2.371, 1.709], ["Ir", 8.489, 6.15, 1.722], ["Ir", 5.849, 6.681, 2.103], ["Ir", 5.092, 2.905, 2.117], ["Ir", 6.596, 10.434, 2.126], ["Ir", 2.436, 3.43, 2.495], ["Ir", 3.178, 7.203, 2.497], ["Ir", 3.951, 10.973, 2.524], ["Ir", 8.879, 0.178, 2.825], ["Ir", 9.617, 3.965, 2.859], ["Ir", 10.37, 7.764, 2.886], ["Ir", 7.005, 4.474, 3.239], ["Ir", 7.751, 8.244, 3.269], ["Ir", 6.16, 0.694, 3.297], ["Ir", 4.32, 5.031, 3.625], ["Ir", 5.042, 8.745, 3.628], ["Ir", 3.54, 1.262, 3.691], ["Ir", 1.684, 5.554, 4.032], ["Ir", 2.472, 9.333, 4.047], ["Ir", 0.939, 1.75, 4.059], ["Ir", 8.898, 6.065, 4.397], ["Ir", 8.108, 2.254, 4.435], ["Ir", 9.715, 9.916, 4.594], ["Ir", 5.451, 2.936, 4.759], ["Ir", 6.237, 6.561, 4.766], ["Ir", 6.885, 10.228, 4.781], ["C", 7.325, 0.52, 5.0], ["Ir", 2.807, 3.427, 5.134], ["Ir", 3.577, 7.08, 5.192], ["Ir", 4.286, 10.936, 5.262], ["Ir", 10.831, 7.67, 5.559], ["Ir", 10.002, 3.859, 5.571], ["Ir", 7.39, 4.428, 5.907], ["Ir", 8.141, 8.156, 5.997], ["Ir", 5.701, 0.822, 6.112], ["Ir", 5.457, 8.548, 6.231], ["Ir", 4.742, 4.909, 6.28], ["Ir", 9.468, 1.448, 6.509], ["Ir", 2.123, 10.011, 6.564], ["Ir", 2.125, 5.454, 6.843], ["Ir", 9.325, 5.966, 7.013], ["Ir", 3.382, 2.001, 7.051], ["Ir", 6.028, 10.764, 7.257], ["Ir", 6.594, 6.472, 7.379], ["Ir", 7.191, 2.539, 7.586], ["Ir", 9.837, 11.188, 7.666], ["Ir", 10.091, 8.498, 7.872], ["Ir", 1.086, 3.186, 7.979], ["Ir", 1.465, 0.431, 8.084], ["Ir", 4.058, 9.12, 8.312], ["Ir", 4.228, 6.451, 8.326], ["Ir", 4.864, 3.659, 8.543], ["Ir", 5.288, 1.03, 8.67], ["Ir", 7.881, 9.617, 8.757], ["Ir", 8.661, 4.296, 9.029], ["Ir", 8.308, 7.007, 9.122], ["Ir", 9.054, 1.585, 9.149], ["Ir", 11.653, 10.165, 9.296], ["Ir", 2.18, 7.509, 9.444], ["Ir", 2.535, 4.848, 9.477], ["Ir", 2.969, 2.145, 9.653], ["Ir", 5.642, 10.723, 9.84], ["Ir", 5.964, 8.028, 9.865], ["Ir", 6.33, 5.399, 9.957], ["Ir", 6.759, 2.721, 10.173], ["Ir", 9.402, 11.292, 10.329], ["Ir", 9.773, 8.624, 10.517], ["Ir", 10.147, 5.93, 10.616], ["Ir", 0.708, 3.254, 10.661], ["Ir", 1.097, 0.547, 10.812], ["Ir", 3.743, 9.155, 10.975], ["Ir", 4.091, 6.474, 11.068], ["Ir", 4.476, 3.804, 11.19], ["Ir", 4.85, 1.097, 11.348], ["Ir", 7.487, 9.709, 11.477], ["Ir", 7.883, 7.036, 11.667], ["Ir", 8.232, 4.359, 11.697], ["Ir", 8.621, 1.645, 11.844], ["Ir", 11.285, 10.281, 12.009], ["Ir", 1.858, 7.586, 12.134], ["Ir", 2.231, 4.893, 12.231], ["Ir", 2.59, 2.214, 12.35], ["Ir", 5.235, 10.822, 12.504], ["Ir", 5.615, 8.13, 12.629], ["Ir", 5.988, 5.45, 12.747], ["Ir", 6.361, 2.766, 12.86], ["Ir", 6.744, 0.068, 12.996], ["Ir", 9.384, 8.697, 13.169], ["Ir", 9.764, 5.999, 13.285], ["Ir", 10.134, 3.316, 13.371], ["Ir", 0.726, 0.632, 13.517], ["Ir", 3.361, 9.249, 13.661], ["Ir", 3.732, 6.553, 13.771], ["Ir", 4.112, 3.861, 13.901], ["Ir", 4.487, 1.178, 14.037], ["Ir", 7.127, 9.796, 14.163], ["Ir", 7.497, 7.111, 14.316], ["Ir", 7.879, 4.42, 14.393], ["Ir", 8.252, 1.731, 14.535], ["Ir", 10.898, 10.354, 14.677], ["Ir", 11.282, 7.663, 14.804], ["Ir", 1.848, 4.971, 14.928], ["Ir", 2.222, 2.285, 15.052], ["Ir", 4.865, 10.904, 15.193], ["Ir", 5.246, 8.213, 15.318], ["Ir", 5.616, 5.523, 15.443], ["Ir", 5.997, 2.836, 15.56], ["Ir", 6.372, 0.145, 15.7]], "upper_crystal": {"fills_the_heights_above_A": 15.764, "vectors_A": [[9.8028, 0.0, 0.0], [2.2622, 11.3109, 0.0], [0.377, -2.6895, 0.1282]], "atoms_A": [["Ir", 6.372, 0.145, 15.7]]}}, "notes_on_the_results": {"doubts": ["The guest moved by 1.2 Å from the potential's site, and may now be at another of this series."]}, "run_times": ["relaxations of the guest in the boundary's holes, on the learned potential PET-MAD (241 atoms): 756 s on 32 vCPUs (Intel Xeon).", "r²SCAN relaxation of the boundary with its guest, in our DFT code (241 atoms): 614 s on 32 vCPUs (Intel Xeon).", "r²SCAN relaxation of the clean boundary, in our DFT code (239 atoms): 13 s on one H200.", "relaxations of the guest in the perfect crystal's holes, on the learned potential PET-MAD (145 atoms): 71 s on 32 vCPUs (AMD EPYC).", "r²SCAN relaxation of the guest in the perfect crystal, in our DFT code, 3 runs (144 to 145 atoms): 13 to 32 s each on one H200.", "r²SCAN single point of the perfect supercell, in our DFT code, 2 runs (144 atoms): 12 to 70 s each on one H200.", "r²SCAN single point of the guest in the perfect crystal, in our DFT code (145 atoms): 108 s on one H200.", "PBEsol relaxation of the bulk, in our DFT code (1 atoms): 6 s on 16 vCPUs (AMD EPYC).", "PBEsol single point of the guest in the perfect crystal, in our DFT code (145 atoms): 63 s on one H200.", "PBEsol single point of the perfect supercell, in our DFT code (144 atoms): 47 s on one H200.", "RPBE relaxation of the bulk, in our DFT code (1 atoms): 9 s on 16 vCPUs (AMD EPYC).", "RPBE single point of the guest in the perfect crystal, in our DFT code (145 atoms): 61 s on one H200.", "RPBE single point of the perfect supercell, in our DFT code (144 atoms): 40 s on one H200.", "r²SCAN single point of the bicrystal with its guests, in our DFT code (241 atoms): 94 s on one H100.", "r²SCAN single points of the grains' perfect crystals, in our DFT code (1 atoms): 13 s on one H200.", "PBEsol single point of the bicrystal with its guests, in our DFT code (241 atoms): 56 s on one H100.", "PBEsol single points of the grains' perfect crystals, in our DFT code (1 atoms): 9 s on one H200.", "RPBE single point of the bicrystal with its guests, in our DFT code (241 atoms): 49 s on one H100.", "RPBE single points of the grains' perfect crystals, in our DFT code (1 atoms): 13 s on one H200.", "r²SCAN single point of the bicrystal, in our DFT code (239 atoms): 85 s on one H200.", "PBEsol single point of the bicrystal, in our DFT code (239 atoms): 45 s on one H200.", "RPBE single point of the bicrystal, in our DFT code (239 atoms): 49 s on one H200.", "r²SCAN transmission in our DFT code (355 atoms): 8,998 s on 32 vCPUs (AMD EPYC).", "PBEsol transmission in our DFT code (355 atoms): 5,045 s on 32 vCPUs (AMD EPYC).", "LAK transmission in our DFT code (355 atoms): 30,137 s on 32 vCPUs (Intel Xeon).", "PBEsol+SOC transmission in our DFT code, in which at least one calculation stopped for want of memory, 2 runs: 6 to 577 s each on 32 vCPUs (AMD EPYC, Intel Xeon).", "PBEsol+SOC transmission in our DFT code, 2 runs (354 to 355 atoms): 4,566 to 5,828 s each on one H100.", "r²SCAN transmission in our DFT code (354 atoms): 348 s on one H200.", "PBEsol transmission in our DFT code (354 atoms): 281 s on one H200.", "LAK transmission in our DFT code (354 atoms): 348 s on one H200.", "transmission in our DFT code, with no result as it ran out of memory: 138 s on one H200.", "r²SCAN relaxation of the boundary with its guests taken out again, in our DFT code (239 atoms): 403 s on 32 vCPUs (Intel Xeon)."]}